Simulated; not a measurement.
{"formula": "Y3Ru2Rh", "space_group": "P4/mmm", "property": "Bader charges", "method": {"name": "r²SCAN, with Bader's analysis of the density", "program": "our DFT code", "known_error": "In our tests on over 100 crystals, our DFT code's and VASP's mean charges of an element differed by 0.01 e in the median, and by about 0.3 e at most, in perchlorates, where our DFT code's match a calculation with all the electrons."}, "notes": ["A Bader charge is not an oxidation state: in a salt it's usually smaller, and in an alloy it also counts how the atoms share the space.", "Our own script averages the atoms' charges, and gives any maximum of the density on a bond between two like atoms of a non-metal or metalloid to those atoms.", "Electrons between the atoms, as in an electride, count as an atom's unless the density has a maximum there."], "values": {"mean_charges_e": {"Y": 1.54, "Ru": -1.55, "Rh": -1.5}, "mean_basin_volumes_Å3": {"Y": 14.4, "Ru": 24.9, "Rh": 24.8}}, "structure": {"cell": {"a": 3.403, "c": 10.167}, "sites": [["Y", "1a", 0, 0, 0], ["Y", "2g", 0, 0, 0.3304], ["Ru", "2h", 0.5, 0.5, 0.1683], ["Rh", "1d", 0.5, 0.5, 0.5]], "relaxed_in": "r²SCAN", "starting_structure": "a calculated one from the Alexandria database"}, "ground_state": {"method": "r²SCAN", "program": "our DFT code", "energy_above_hull_meV_per_atom": 12, "magnetic_order": "none"}, "run_times": {"this_property": ["Our DFT code, r²SCAN single point with Bader charges (6 atoms, 726 k-points): 16 s on 4 vCPUs (AMD EPYC)."]}}